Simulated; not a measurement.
{"formula": "Ti2NiB2", "space_group": "P4/mbm", "property": "optical response and colour of a metal", "method": {"name": "r²SCAN", "program": "dft", "known_error": "In our tests on 21 metals, its reflectance near 633 nm missed the measured one by 4 percentage points in the median, but by 19 to 28 in copper, TiN and AuAl₂, and in an earlier test by 38 in VN."}, "notes": ["The spectrum is that of independent particles, without local fields or spin–orbit coupling. The free electrons' damping isn't calculated, but taken as 0.1 eV. The transitions between bands are smeared by 0.1 eV, and their lifetimes, which would smooth peaks and dips, are left out.", "A reflectance is a flat surface's at normal incidence, and the colour is that of its mirror reflection in daylight. They and ε are means over polarisations. The film is free-standing and has that mean ε, and the sunlight is AM1.5G. The sphere is far smaller than the wavelength, and a value for a range is a mean over photon energy. The dip is the lowest clear local minimum from 390 to 750 nm, and its place is only rough.", "The lowest plasmon is taken as the first energy at which ε₁ rises through zero with an ε₂ under 2, or under 5 if that zero is sharp. The strongest peak of energy loss can lie far higher. Over 8 eV ε₁ often grazes zero, so the plasmon can be many eV wide, and another zero could have counted. Its energy hasn't been tested against measurement."], "caution": "The crystal's structure or ground state is in some doubt; see the notes after the results.", "structure": {"cell": {"a": 5.503, "c": 3.416}, "sites": [["Ti", "4g", 0.1757, 0.6757, 0], ["Ni", "2b", 0, 0, 0.5], ["B", "4h", 0.3824, 0.8824, 0.5]], "relaxed_in": "r²SCAN", "starting_structure": "a calculated one from the Alexandria database"}, "values": {"unscreened_plasma_energy_of_free_electrons_eV": 2.75, "least_unscreened_plasma_energy_over_polarisations_eV": 2.42, "polarisation_of_plasmon_and_onset": "along c", "lowest_plasmon_eV": 19.85, "interband_onset_eV": null, "reflectance_percent": {"450 nm": 52, "550 nm": 52, "633 nm": 47, "650 nm": 47}, "permittivity_at_633_nm": {"ε1": 13, "ε2": 20}, "dip_in_reflectance": {"wavelength_nm": 660, "reflectance_percent": 47}, "interband_ε2": {"0.5 eV": 25, "0.75 eV": 33, "1 eV": 38, "1.25 eV": 28, "1.5 eV": 19, "2 eV": 21, "3 eV": 16, "5 eV": 9.9}, "colour_CIELAB": {"L*": 77, "a*": -3, "b*": -1, "C*": 4}, "sunlight_absorbed_by_an_opaque_piece_percent": 46, "daylight_through_a_10_nm_film_percent": 17, "width_of_hyperbolic_range_eV": 0.0, "absorption_of_a_small_sphere_in_water_um2_per_um3": {"400 to 700 nm": 11, "700 to 1350 nm": 5.2}, "mean_interband_ε2_from_800_to_2500_nm": 30}, "ground_state": {"method": "r²SCAN", "program": "dft", "energy_above_hull_meV_per_atom": 58, "magnetic_order": "none"}, "notes_on_the_results": {"notes": ["The free electrons' plasma energy is 2.75 eV (2.4 across c and 3.3 along c). The plasmon is given for light polarised along c, where the crystal conducts best. That polarisation's ε₁ first rises through zero at 0.64 eV, but with an ε₂ of 40 that is too damped to count as a plasmon. The lowest zero that is sharp, or has little loss, is the plasmon at 19.85 eV.", "Up to 8 eV, the mean ε₂ of the transitions between bands has local peaks of 38 at 1.0 eV, 29 at 2.3 eV and 7.8 at 6.6 eV. For light polarised along c, the ε₂ of the transitions between bands is already over 1 at 0.3 eV, the lowest energy that is looked at, so no onset is given. A clear window, in which it stays under 1 just above the plasmon, is looked for only where the plasmon lies under 5 eV.", "At 633 nm, by axis, ε is 19 + 25i across c and 3.3 + 9.5i along c. Depending on the polarisation, it reflects 53% across c and 36% along c, a contrast of 17 points.", "The absorption of a small sphere of it in water has no strong, clear peak between 0.5 and 5 eV, but rises to 53 μm² per μm³ by 5 eV. The sphere's plasmon needs ε₁ near −3.5 and a small ε₂.", "From 5.71 eV to 6.90 eV, ε₁ is negative for one polarisation and positive for another, and that is the widest of several such stretches. But to count as hyperbolic it has to be larger in size than ε₂ in both, and no such range is 0.05 eV wide. Within that stretch it comes nearest at 6.18 eV, where ε is −1.9 + 5.6i across c and 2.3 + 7.1i along c.", "The remaining notes are on the crystal's structure and ground state.", "Another structure of this formula, one from Alexandria in space group Cmmm, lies 33 meV per atom below the crystal."]}, "run_times": {"this_property": ["r²SCAN single point with independent-particle optics (10 atoms, 576 k-points, 288-point k-mesh for the optics, 116 bands, k·p interpolation between the k-points): 48 s on 4 vCPUs (AMD EPYC)."]}}